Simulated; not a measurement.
{"film": "amorphous In–Ga–Zn oxide (In:Ga:Zn = 3:2:1)", "defect": "an added O₂ molecule", "series": "O₂ molecules in amorphous In–Ga–Zn oxide (In:Ga:Zn = 3:2:1), from site to site", "method": "Plane-wave PAW DFT in our DFT code, at the one k-point (¼, ¼, ¼) and at the film's own fixed lattice. r²SCAN found the structures, with the middle of a smooth cutoff at 330 eV in the searches and then at 540 eV. HSE06, DD-PBE0 and HISS are single points at those structures, at 510 eV. DD-PBE0 has 1/ε∞ = 0.267 of exact exchange, by the film's calculated ε∞, and HISS is a double range-separated hybrid. An even number of electrons was relaxed without spin, and then tested for a lower magnetic state in r²SCAN, but not in the hybrids. \"HSE06, relaxed\" is no single point, but has each structure converged again in HSE06. At each charge DFT relaxed starting structures about the site. Where a first round of those gave a form of the wanted sort, with an even number of electrons, a learned potential proposed more. The lowest form of that sort was taken, which needn't be the lowest in the cell. Where hops were searched, it then settled, step by step, into any lower minimum that it reaches with its charge kept, either over less than 0.2 eV or, if that minimum is no hop away, by a way no higher than its lowest hop. The film wasn't annealed about it. The two added O stay bonded: as a molecule at 0, a superoxide at −1 and a peroxide at −2. Unlike other even forms, the molecule was relaxed with spin, as a triplet, and has to keep at least 1.4 of its spin of 2 on its own atoms. Two separate added O may lie lower, and so may the charge −4, as two oxide ions. The first starts lay within about 3.5 Å of the chosen O, and were followed wherever they relaxed to. No dispersion correction was added, which would lower a molecule's energy in the film. Its turning and rattling are treated as harmonic vibrations, which is crude in a wide void. A formation energy has the Fermi level at the same method's conduction edge, counts O from ½O₂ at rest, and has Kumagai and Oba's correction for a charge's images. A level (q/q′) is the Fermi level at which those charges' lowest forms tie. Unless they say otherwise, levels are counted from the same method's conduction edge in the perfect cell, with its atoms at rest, so a positive one is in the band. The valence edge is that cell's highest filled level, and a level under it means that the holes would rather be in the band. Two charges' forms may lie at different places, and what is calculated from both then includes the energy of that move. The edges are from a 2×2×2 mesh through Γ. Electrons that spread over more than a quarter of the atoms are the band's, and give no value. Atoms' charges and spins, lengths and harmonic wavenumbers are r²SCAN's, the last with all but the defect's own atoms held. A free energy adds the ideal gases, those atoms' modes and an O₂'s spin states, less the chosen O's three modes for each O of the film that those atoms include or replace, and no other change in the film's vibrations or edges. To see whether the glass itself had relaxed, each of r²SCAN's forms was undone and relaxed, which can miss a gain. A form one hop away wasn't, and may include one. It's the end of a hop that was recorded, and others may end lower. In, Ga and Zn count as bonded to O, F or N within 2.65, 2.35 and 2.5 Å, and to Cl within 0.35 more. Two anions are bonded within 2.1 Å, or 2.3 with Cl. A metal's count of O leaves out an added O₂. Its bond to O is broken or made if it passes that length by 0.15 Å on both sides. Coordinates are in Å from the middle of the defect's anions, or from the O that has most of a lone hole, as are a form's distances to the chosen site and to other forms. The film's change leaves out any atom that is added or taken out, with its bonds.", "film's_making": "The film is modelled by 8 cubic, periodic and stoichiometric cells of 174 atoms, with no surface and no hydrogen of their own. A learned potential cooled each from a melt, at 10 K/ps from 1,900 to 700 K, at no pressure. r²SCAN relaxed the cells to zero pressure, though a cube keeps a shear stress of about 1 GPa, and aged them: it put a vacancy (neutral, and +2) or a proton at each O, or a hydride beside each metal atom, relaxed, undid that and relaxed again, and kept any form that was over 0.04 eV lower with no O–O or metal–metal bond. A wider search can still find lower ones. A sputtered or ALD film isn't made so, and its structure may differ.", "known_errors": "At 30 sites of ten such defects in three compositions, r²SCAN's search was repeated with up to twice the starts and other random shakes. Of their 55 forms, 51 kept their energy within 0.05 eV. The other four differed by 0.3 to 0.5 eV (20 to 35% of r²SCAN's mean gap), two each way, so a search can miss a lower form. In cells four times as large, relaxed again in r²SCAN at the lower cutoff and with no new search, 55 formation energies moved by 0.13 eV, and 39 levels by 0.12 (root mean squares; both about 9% of that gap). Those of charged added O, of two holes and of two trapped electrons moved by up to 0.5. At the same structures, 16 r²SCAN levels differed in VASP by 0.04 eV, and 47 formation energies by 0.08 (root mean squares; 3 and 6% of that gap). From each method's conduction edge, 27 two-electron levels of added O, and of N, F or Cl in an O's place, lay on average 0.60 eV higher in r²SCAN than in the RPA with G₀W₀'s edge, and 0.42 higher in HSE06 (20 and 14% of G₀W₀'s gap). DD-PBE0's and HISS's differed from the RPA's by 2 and 4% of it (root mean squares).", "lab_check": "No energy or level of this defect in an amorphous film was compared with a measurement, so those and their trends with composition are unchecked. We found no sound measured energy of a peroxide of In, Ga or Zn. In crystals, the enthalpies of making Li₂O₂, SrO₂ and BaO₂ from their metals' oxides and O₂ were compared with measured ones, at 298 K and with r²SCAN's harmonic modes. HSE06's were too high by 0.29 eV for each added O (a root mean square; 49% of their size), which misses our bar of 0.2 eV, DD-PBE0's by 49%, HISS's by 41% and r²SCAN's by 27%. HSE06's changes between metals were off by 17% of the measured changes, within our bar of 50%. HSE06's gap of amorphous InGaZnO₄ is 21% under measured ones, and DD-PBE0's and HISS's are 8 to 9% over.", "cell": {"atoms": "In36 Ga24 Zn12 O102", "side_Å": 12.98, "film's_density_g/cm³": 6.15}, "site": "cell 5, site 151, an O that was chosen beside its cell's widest void", "cell's_gap_eV": {"r²SCAN": 1.36, "HSE06": 2.47, "DD-PBE0": 3.33, "HISS": 3.4, "HSE06, relaxed": 2.52}, "calculated_static_permittivity_in_the_correction": 14.0, "charges": [{"charge": "0", "starting_structures": "28", "it_is": "a triplet O₂ molecule", "bonds": ["O–O at 1.226 Å"], "its_anions": [{"atom": "O", "its_metals_(and_how_many_O_each_has)": "none", "Bader_charge_e": -0.07, "spin": 0.9}, {"atom": "O", "its_metals_(and_how_many_O_each_has)": "In at 2.39 Å (5 O)", "Bader_charge_e": -0.14, "spin": 0.82}], "from_the_chosen_site_Å": 2.82, "film's_change": {"furthest_move": "O by 0.61 Å", "move_over_0.5_Å": "2 O", "bonds_broken": "1 In–O, 1 Ga–O and 1 Zn–O", "bonds_made": "2 In–O and 1 Ga–O"}, "its_own_atoms'_wavenumbers_cm⁻¹": [1444, 275, 234, 197, 141, 88], "formation_energy_eV": {"r²SCAN": 1.06, "HSE06": 1.64, "DD-PBE0": 1.64, "HISS": 1.67, "HSE06, relaxed": 1.62}, "to_add_for_a_free_energy_eV": {"against": "0.2 bar of O₂", "100 °C": 0.65}}, {"charge": "−1", "starting_structures": "14, of which 1 shared their charge with a band, or had another spin on the molecule", "it_is": "a superoxide ion", "bonds": ["O–O at 1.322 Å"], "its_anions": [{"atom": "O", "its_metals_(and_how_many_O_each_has)": "In at 2.31 Å (5 O)", "Bader_charge_e": -0.35, "spin": 0.51}, {"atom": "O", "its_metals_(and_how_many_O_each_has)": "Ga at 2.16 Å (5 O), In at 2.47 Å (4 O)", "Bader_charge_e": -0.49, "spin": 0.36}], "from_the_chosen_site_Å": 5.13, "film's_change": {"furthest_move": "O by 0.64 Å", "move_over_0.5_Å": "6 O", "bonds_broken": "1 In–O, 1 Ga–O and 1 Zn–O", "bonds_made": "2 In–O and 1 Ga–O"}, "its_own_atoms'_wavenumbers_cm⁻¹": [1163, 408, 289, 263, 253, 168], "highest_filled_Kohn–Sham_level,_where_it's_over_the_valence_edge_and_lies_at_the_defect,_from_the_conduction_edge_eV": {"r²SCAN": -1.04, "HSE06": -2.18, "DD-PBE0": -3.05, "HSE06, relaxed": -2.12}, "formation_energy_eV": {"r²SCAN": 0.48, "HSE06": 0.72, "DD-PBE0": 0.32, "HISS": 0.1, "HSE06, relaxed": 0.67}, "of_which_the_images'_correction_in_r²SCAN_eV": 0.1, "to_add_for_a_free_energy_eV": {"against": "0.2 bar of O₂"}}, {"charge": "−2", "starting_structures": "49", "it_is": "a peroxide ion", "bonds": ["O–O at 1.467 Å"], "its_anions": [{"atom": "O", "its_metals_(and_how_many_O_each_has)": "In at 2.18 Å (4 O), In at 2.22 Å (4 O)", "Bader_charge_e": -0.68}, {"atom": "O", "its_metals_(and_how_many_O_each_has)": "Ga at 1.98 Å (4 O), Ga at 2.00 Å (4 O), In at 2.64 Å (4 O)", "Bader_charge_e": -0.77}], "from_the_chosen_site_Å": 5.14, "film's_change": {"furthest_move": "O by 0.70 Å", "move_over_0.5_Å": "6 O", "bonds_broken": "1 In–O, 1 Ga–O and 1 Zn–O", "bonds_made": "3 In–O and 1 Ga–O"}, "atoms_within_3.5_Å_xyz": "O 0.01 -0.68 -0.28; O -0.01 0.68 0.28; In 1.92 -0.29 -1.24; Ga 0.17 0.92 2.24; Ga -0.09 2.35 -0.80; O 2.42 -1.14 0.59; In -1.51 -1.82 -1.43; O 1.17 1.62 -1.95; O -1.75 0.38 2.16; O -2.82 -0.44 -0.57; O -1.79 2.06 -1.49; O 0.06 2.95 1.00; In -2.81 1.28 0.50; O 0.53 -0.78 3.03; O -0.92 -0.75 -3.14; O -0.15 -3.25 -0.86; Ga -1.51 -1.36 2.73", "its_own_atoms'_wavenumbers_cm⁻¹": [901, 568, 476, 333, 264, 205], "highest_filled_Kohn–Sham_level,_where_it's_over_the_valence_edge_and_lies_at_the_defect,_from_the_conduction_edge_eV": {"r²SCAN": -0.67, "HSE06": -1.74, "DD-PBE0": -2.61, "HISS": -2.75, "HSE06, relaxed": -1.72}, "formation_energy_eV": {"r²SCAN": 0.05, "HSE06": 0.07, "DD-PBE0": -0.71, "HISS": -1.09, "HSE06, relaxed": -0.01}, "of_which_the_images'_correction_in_r²SCAN_eV": 0.41, "to_add_for_a_free_energy_eV": {"against": "0.2 bar of O₂"}}], "between_the_charges'_forms_in_r²SCAN_Å": {"0 and −1": 6.7, "0 and −2": 6.5, "−1 and −2": 0.5}, "levels_from_the_conduction_edge_eV": {"(0/−2)": {"r²SCAN": -0.5, "HSE06": -0.79, "DD-PBE0": -1.17, "HISS": -1.38, "HSE06, relaxed": -0.82}, "(0/−1)": {"r²SCAN": -0.58, "HSE06": -0.92, "DD-PBE0": -1.31, "HISS": -1.57, "HSE06, relaxed": -0.95}, "(−1/−2)": {"r²SCAN": -0.43, "HSE06": -0.66, "DD-PBE0": -1.03, "HISS": -1.19, "HSE06, relaxed": -0.68}}, "correlation_energy_U,_the_second_electron's_level_less_the_first's_eV": {"r²SCAN": 0.16, "HSE06": 0.26, "DD-PBE0": 0.28, "HISS": 0.37, "HSE06, relaxed": 0.27}, "stablest_of_these_charges_at_the_conduction_edge,_before_any_hop": {"r²SCAN": "−2", "HSE06": "−2", "DD-PBE0": "−2", "HISS": "−2", "HSE06, relaxed": "−2"}, "those_methods_agree_on_it": true, "note_on_the_runs": "A run of rough relaxations has up to four, with the time of all and the steps of the longest.", "run_times": ["rough r²SCAN relaxations of a search, in our DFT code, 7 runs (176 atoms): 821 to 1,298 s each on 8 vCPUs (AMD EPYC).", "rough r²SCAN relaxations of a search, in our DFT code, 35 runs (174 to 176 atoms): 57 to 2,919 s each on 4 vCPUs (AMD EPYC, Intel Xeon).", "relaxations with a learned potential, and not DFT, 2 runs (176 atoms): 8 to 10 s each on one shared H100.", "r²SCAN relaxation and single point, in our DFT code (176 atoms): 1,576 s on 16 vCPUs (Intel Xeon).", "single points in HSE06, DD-PBE0, HISS, with the search for lower states, in our DFT code, 4 runs (174 to 176 atoms): 41 to 299 s each on one H100.", "HSE06 relaxation and single point, in our DFT code, 4 runs (174 to 176 atoms): 25 to 129 s each on one H100.", "r²SCAN force constants by finite differences, in our DFT code, 4 runs (174 to 176 atoms): 424 to 1,705 s each on 8 vCPUs (AMD EPYC, Intel Xeon).", "r²SCAN relaxation and single point, in our DFT code, 6 runs (174 to 176 atoms): 168 to 808 s each on 8 vCPUs (AMD EPYC, Intel Xeon).", "the molecule O₂ in each method, in our DFT code (2 atoms): 291 s on 8 vCPUs (AMD EPYC).", "single points in r²SCAN, HSE06, DD-PBE0, HISS, with the search for lower states, in our DFT code (174 atoms): 139 s on one H100.", "single points in HSE06, with the search for lower states, in our DFT code (174 atoms): 41 s on one H100."]}